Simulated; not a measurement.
{"formula": "Na2SnO3", "space_group": "C2/m", "property": "band gap", "method": {"name": "HSE06, without phonons or spin–orbit coupling, but for the values that name the coupling", "program": "dft", "known_error": "In our tests on crystals other than halides to which it gave 4 to 6 eV, HSE06 missed 14 measured band gaps by 0.4 eV on average, nearly always too narrow, and 28 edges of absorption by as much, either way."}, "notes": ["HSE06's band edges were sought on its k-mesh, at points where the ground state's bands lie at or near their edges, and where its own levels pointed to a narrower gap. So a place that symmetry doesn't fix is usually taken from those bands, and is only rough.", "The change that spin–orbit coupling makes to the gap is from HSE06 made self-consistent with it.", "Coordinates of k are in the reciprocal axes of the conventional cell."], "values": {"band_gap_eV": 4.39, "gap_type": "indirect", "valence_top_at": "near k = (0.29, 0, 0.31)", "conduction_bottom_at": "Γ", "least_direct_gap_eV": 4.5, "least_direct_gap_at": "near k = (0.03, 0, −0.01)", "band_gap_with_spin_orbit_eV": 4.39, "least_direct_gap_with_spin_orbit_eV": 4.49}, "measured": ["Measured on Na2SnO3 (C2/c): band gap 4.2 eV (powder, diffuse reflectance at room temperature)."], "structure": {"cell": {"a": 5.537, "b": 9.574, "c": 5.751, "beta": 109.08}, "sites": [["Na", "2a", 0, 0, 0], ["Na", "2d", 0, 0.5, 0.5], ["Na", "4g", 0, 0.3421, 0], ["Sn", "4h", 0, 0.1674, 0.5], ["O", "4i", 0.2038, 0, 0.7129], ["O", "8j", 0.2432, 0.1842, 0.2877]], "relaxed_in": "r²SCAN", "starting_structure": "a calculated one from the Materials Project"}, "ground_state": {"method": "r²SCAN", "program": "dft", "energy_above_hull_meV_per_atom": 0, "band_gap_eV": 3.43, "band_gap_with_spin_orbit_eV": 3.43, "magnetic_order": "none"}, "run_times": {"this_property": ["HSE06 single point with band energies, 2 runs (12 atoms): 15 s (36 k-points, bands at 8 k-points) and 16 s (3×3×3 k-mesh, bands at 3 k-points) on 16 vCPUs (Intel Xeon).", "HSE06+SOC single point with band energies (12 atoms, 3×3×3 k-mesh, bands at 3 k-points): 62 s on 16 vCPUs (Intel Xeon).", "Together these used 25 vCPU-minutes."]}}